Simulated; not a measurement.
{"formula": "Sn4SeS3", "space_group": "Pm", "property": "Seebeck coefficient against doping and temperature", "of": {"carriers": "holes"}, "method": {"name": "Boltzmann equation at a constant relaxation time, on r²SCAN's bands with spin–orbit coupling and without rVV10", "program": "The DFT code and BoltzTraP2 26.3.1", "known_error": "In our tests on 18 doped crystals with gaps under 1 eV in r²SCAN, it missed 76 measured coefficients by 24 μV/K in the median, and nine in ten by under 100. Our checks add no k-points between the lines that a note describes, so a value can occasionally be off by several times what they show, above all where many bands cross near an edge, as in a supercell."}, "notes": ["Each mass is that of one parabolic band with as many holes and the same conductivity or Seebeck coefficient. Those are of the holes alone, and count the undoped crystal's own among them.", "While one sign of carrier conducts, the coefficient depends on how the relaxation time changes with energy, and not on its length. The second set of values has scattering in proportion to the density of states, which in doped crystals missed measurements by more, nearly always falling short, and sometimes had the wrong sign.", "Doping only moves the Fermi level in the static crystal's bands, which is crude at 10²¹ per cm³. Phonon drag and polarons are left out, and whether the crystal can be so doped or so heated isn't calculated."], "caution": "Some of these results are doubtful; see the notes after them.", "values": {"net_doping_per_cm3": [1e+18, 1e+19, 1e+20, 1e+21], "seebeck_coefficient_microvolt_per_K": {"300 K": [496, 297, 99, 36], "600 K": [552, 354, 158, 70], "900 K": [382, 401, 212, 100]}, "seebeck_coefficient_with_scattering_by_density_of_states_microvolt_per_K": {"300 K": [498, 298, 94, -6], "600 K": [536, 338, 133, -13], "900 K": [276, 359, 161, -2]}, "seebeck_coefficient_by_axis_microvolt_per_K": {"best conducting": {"300 K": [497, 298, 101, 28], "600 K": [554, 355, 159, 58], "900 K": [478, 399, 207, 88]}, "second": {"300 K": [495, 296, 94, 40], "600 K": [544, 346, 147, 71], "900 K": [320, 389, 200, 96]}, "third": {"300 K": [476, 282, 147, 72], "600 K": [698, 512, 340, 130], "900 K": [-283, 567, 399, 166]}}, "conductivity_over_relaxation_time_1e18_per_ohm_m_s": {"300 K": [0.049, 0.49, 5.0, 37], "600 K": [0.049, 0.49, 4.8, 35], "900 K": [0.06, 0.46, 4.4, 33]}, "conductivity_over_relaxation_time_by_axis_1e18_per_ohm_m_s": {"best conducting": {"300 K": [0.1, 1.0, 11, 68], "600 K": [0.1, 1.0, 10, 66], "900 K": [0.12, 0.96, 9.3, 63]}, "second": {"300 K": [0.044, 0.44, 4.5, 29], "600 K": [0.042, 0.42, 4.0, 27], "900 K": [0.052, 0.38, 3.6, 24]}, "third": {"300 K": [0.001, 0.01, 0.092, 13], "600 K": [0.0016, 0.017, 0.22, 13], "900 K": [0.012, 0.039, 0.47, 13]}}, "undoped_seebeck_coefficient_microvolt_per_K": {"600 K": -260, "900 K": -196}, "undoped_seebeck_coefficient_with_scattering_by_density_of_states_microvolt_per_K": {"600 K": -480, "900 K": -262}, "undoped_seebeck_coefficient_by_axis_microvolt_per_K": {"best conducting": {"600 K": -13, "900 K": 50}, "second": {"600 K": -371, "900 K": -275}, "third": {"600 K": -883, "900 K": -675}}, "undoped_conductivity_over_relaxation_time_1e18_per_ohm_m_s": {"600 K": 0.0016, "900 K": 0.045}, "undoped_conductivity_over_relaxation_time_by_axis_1e18_per_ohm_m_s": {"best conducting": {"600 K": 0.0025, "900 K": 0.065}, "second": {"600 K": 0.0017, "900 K": 0.045}, "third": {"600 K": 0.00068, "900 K": 0.026}}, "undoped_carriers_of_each_sign_per_cm3": {"600 K": 1.2e+16, "900 K": 3.5e+17}, "fermi_level_below_the_valence_band_top_eV": {"300 K": [-0.09, -0.03, 0.06, 0.39], "600 K": [-0.23, -0.1, 0.05, 0.37], "900 K": [-0.37, -0.2, 0.01, 0.33]}, "conductivity_mass_in_electron_masses": {"300 K": [0.58, 0.57, 0.56, 0.77], "600 K": [0.58, 0.58, 0.59, 0.8], "900 K": [0.62, 0.62, 0.63, 0.85]}, "seebeck_mass_in_electron_masses": {"300 K": [1.0, 0.99, 0.77, 1.2], "600 K": [0.79, 0.78, 0.71, 1.2], "900 K": [0.77, 0.77, 0.76, 1.2]}, "highest_power_factor_over_relaxation_time_1e10_W_per_m_K2_s": {"300 K": 6.2, "600 K": 18, "900 K": 33}, "doping_at_that_power_factor_per_cm3": {"300 K": 4e+19, "600 K": 1e+21, "900 K": 1e+21}, "seebeck_coefficient_at_that_power_factor_microvolt_per_K": {"300 K": 170, "600 K": 70, "900 K": 100}, "with_a_coefficient_of_at_least_100_microvolt_per_K": {"highest_power_factor_over_relaxation_time_1e10_W_per_m_K2_s": {"600 K": 12}, "doping_at_that_power_factor_per_cm3": {"600 K": 9e+19}, "seebeck_coefficient_at_that_power_factor_microvolt_per_K": {"600 K": 168}}, "gap_of_these_bands_eV": 0.85}, "structure": {"cell": {"a": 4.498, "b": 3.996, "c": 11.243, "beta": 90.02}, "sites": [["Sn", "1a", 0, 0, 0], ["Sn", "1a", 0.2268, 0, 0.5114], ["Sn", "1b", 0.4645, 0.5, 0.2675], ["Sn", "1b", 0.7296, 0.5, 0.7713], ["Se", "1a", 0.8785, 0, 0.2418], ["S", "1a", 0.3499, 0, 0.7413], ["S", "1b", 0.3758, 0.5, 0.0357], ["S", "1b", 0.8476, 0.5, 0.543]], "relaxed_in": "r²SCAN+rVV10", "starting_structure": "a calculated one from the Open Quantum Materials Database"}, "ground_state": {"method": "r²SCAN+rVV10", "program": "dft", "energy_above_hull_meV_per_atom": 4, "magnetic_order": "none"}, "notes_on_the_results": {"notes": ["The undoped crystal's own electrons and holes change the coefficient by 10 μV/K or more up to 10¹⁸ per cm³ at 900 K, and the second set's often at heavier doping and lower temperature too. Those values hang on the gap, and on giving electrons and holes the same relaxation time. r²SCAN usually makes a gap too narrow. HSE06 gives these bands a gap of 0.99 eV.", "The bands have a gap of 0.85 eV, against a gap of 0.88 eV without spin–orbit coupling.", "Within 0.3 eV of their top, the valence bands have maxima at the zone-boundary point k = (0.5, 0, 0) (one valley). Here k is in the reciprocal axes of the conventional cell. Valleys with a barrier of under 15 meV between them count as one. Where two bands cross, the interpolation can make the crossing look like a valley.", "The sums count the calculated bands' states within 1.2 eV of the band edges, with BoltzTraP2's limit on the Fermi function's argument (fd._FD_XMAX) set to 60. For the second set, our script finds the mean squared velocity at each energy in bins of 0.005 meV, on up to eight randomly shifted k-meshes.", "BoltzTraP2 interpolated the bands from 5,041 k-points that symmetry leaves distinct, and misses further points near the edges by about 1 meV. The crystal's lattice planes lie up to 11.2 Å apart, so each k-point near a band edge was put on a line of 16 across the zone, at right angles to those planes. As a check, the sums were repeated with lines of half as many, and with a Fourier series that is smoother from one line to the next, each time with other random shifts. That changes the given tables of Seebeck coefficients and conductivities by 3% or less, with a coefficient's size taken as at least 86 μV/K and at most 500.", "The undoped values hang on the gap, and the coefficient above all on the assumption that electrons and holes have the same relaxation time. At 600 K they hold only for a perfect crystal, since a real one's defects can outnumber so few carriers. At 300 K so few carriers cross the gap that they aren't given.", "The values without an axis are for grains of all orientations side by side. In so low a symmetry the axes are the conductivity's principal ones, which are found anew at each doping and temperature. It can conduct under 5% as well along the third as it does at best, so the coefficient there is of little use, and a few carriers of the other sign can set it.", "The highest power factor is sought among the dopings of 10¹⁷ to 10²¹ per cm³ that give the coefficient the carriers' own sign, and leave the Fermi level within 0.5 eV of the gap. At 600 and 900 K it is still rising at one of those limits. At 600 K its coefficient is under 100 μV/K in size, so the carriers' own conduction of heat would leave a poor thermoelectric.", "The remaining notes are on the crystal's structure and ground state.", "At its size, the gap in r²SCAN+rVV10 is typically 20 to 40% too narrow, by our tests, and can be under half the real one."]}, "run_times": {"this_property": ["r²SCAN single point, 2 runs (8 atoms): 9 s (50 k-points) and 22 s (196 k-points) on 4 vCPUs (AMD EPYC).", "r²SCAN single point with band energies (8 atoms, 100 k-points, bands at 191 k-points): 9 s on 16 vCPUs (AMD EPYC).", "r²SCAN single point with band energies (8 atoms, 100 k-points, bands at 32 k-points): 23 s on 4 vCPUs (AMD EPYC).", "r²SCAN+SOC single point with band energies, 4 runs (8 atoms, 100 k-points): from 19 s (bands at 26 k-points) to 48 s (bands at 259 k-points) on 16 vCPUs (AMD EPYC), summing to 2.3 min.", "r²SCAN+SOC single point with band energies, 19 runs (8 atoms, 100 k-points, bands at 237 k-points): 53 s to 4.9 min each on 16 vCPUs (Intel Xeon), summing to 45 min.", "BoltzTraP2, band interpolation and Boltzmann transport, 3 runs (8 atoms, 16 bands): from 3.0 min (2,541 irreducible k-points) to 6.0 min (5,041 irreducible k-points) on 16 vCPUs (AMD EPYC), summing to 14 min.", "BoltzTraP2, band interpolation and search for valleys (8 atoms, 16 bands, 544 irreducible k-points): 21 s on 4 vCPUs (AMD EPYC).", "Together these used 16 vCPU-hours."]}}